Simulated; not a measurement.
{"formula": "InP", "space_group": "F-43m", "property": "point defect", "of": {"defect": "Sb on P's site"}, "method": {"name": "DD-RSH-CAM supercell at one k-point, with the atoms relaxed from where r²SCAN+rVV10 left them after a search in PBEsol, and corrected for its size, with r²SCAN+rVV10's changes of energy in a larger supercell of 128 atoms", "program": "VASP 6.6.1, with our DFT code for the band gap and the permittivities, and pydefect 0.10.1 for the correction", "known_error": "This sort of defect wasn't checked systematically, but donors' levels deeper than 0.1 eV were 0.4 eV from measured ones on average, and anion vacancies' 0.2 eV; those tests had no larger supercell and no relaxation in the hybrid. This method failed a later check on impurities of many sorts, though it would have passed without the cases in Ge. It missed 6 of 24 measured levels, and we allowed at most a fifth. With each missed one put at a band edge, it was off by 19% of the gap on average, and a guess of mid-gap by 28%. That leaves out 82 more, which it hadn't settled or hadn't been run for. Of the 17 in hosts other than Ge it missed 3, and was off by 14%, against that guess's 25%."}, "notes": ["Charges from +2 to −2 were calculated, in a supercell of 54 atoms whose images lie 12.5 Å apart. There, at one mean-value k-point, away from Γ, VASP relaxed 15 defect structures with PBEsol, and then, with r²SCAN+rVV10, the best at each charge that the defect held. A relaxation stops, often at its first step in the second functional, once it is predicted to gain under 4 meV more in the first or 8 meV in the second, and that gain is counted. One that runs out of steps may have up to 50 meV left. The size correction (after Kumagai and Oba) uses a static permittivity of 12.5.", "An electron that might trap itself beside it wasn't sought. Only the nearest neighbours are listed, so longer bonds may be left out."], "caution": "The crystal's structure or ground state is in some doubt; see the notes after the results.", "structure": {"cell": {"a": 5.886}, "sites": [["In", "4a", 0, 0, 0], ["P", "4c", 0.25, 0.25, 0.25]], "relaxed_in": "r²SCAN+rVV10", "starting_structure": "a measured one from the Crystallography Open Database"}, "values": {"host_band_gap_eV": 1.46, "stable_charges": [0], "transition_levels": []}, "ground_state": {"method": "r²SCAN+rVV10", "program": "our DFT code", "energy_above_hull_meV_per_atom": 0, "magnetic_order": "none"}, "notes_on_the_results": {"notes": ["VASP then relaxed the perfect cell and one of the defect's structures in DD-RSH-CAM, on the same lattice but without dispersion forces. The perfect cell's atoms hardly moved. The valence-band top is the perfect cell's highest level, moved by r²SCAN's step from its k-point to the true top, and the gap of 1.5 eV is DD-RSH-CAM's by our DFT code. DD-RSH-CAM's share of exact exchange falls from 100% at short range to 10% at long range, which is the inverse of the crystal's electronic permittivity, and is half way between at 0.4 Å.", "With r²SCAN+rVV10, VASP also relaxed the states that are stable or nearly so in a larger supercell, of 128 atoms whose images lie 16.6 Å apart, and corrected them likewise. That changed their energies by −0.06 eV at 0. DD-RSH-CAM wasn't run in that cell, and its energies at those charges are given the same changes.", "The defect is neutral at every Fermi level, with no level found in the gap. No positive state was found to be stable in the gap. No negative state was found to be stable in the gap.", "Counting from the valence-band top, the study from r²SCAN+rVV10's energies, in HSE06's gap of 1.4 eV, has no level in the gap.", "At a charge of 0, it has 4 In at 2.72 Å, where P had 4 In at 2.55 Å.", "The defect's own relaxation in DD-RSH-CAM gained 0.00 eV at 0.", "The functionals r²SCAN+rVV10, HSE06 and DD-RSH-CAM agree that this defect stays neutral, with no donor or acceptor level. These results aren't independent: each hybrid starts from r²SCAN+rVV10's structures and spins and tries no other charge, and r²SCAN+rVV10 takes HSE06's band edges.", "The remaining notes are on the crystal's structure and ground state.", "At its size, the gap in r²SCAN+rVV10 is typically 20 to 40% too narrow, by our tests, and can be under half the real one."]}, "run_times": {"this_property": ["Our DFT code, r²SCAN DFPT permittivity and Born charges with their ground state (2 atoms, 432 k-points, 2,000-point k-mesh for the density and further k-points of its own for the field's response): 9 s on 4 vCPUs (Intel Xeon).", "Our DFT code, RPA@r²SCAN dielectric matrix at one q-point with its ground state (2 atoms, 2×2×2 k-mesh, 458 empty bands, 150 eV screening cutoff): 2 s on 4 vCPUs (AMD EPYC).", "Our DFT code, DD-RSH-CAM single point (2 atoms, 7×7×7 k-mesh): 8 s on 16 vCPUs (AMD EPYC).", "Our DFT code, DD-RSH-CAM's screened stand-in single point with band energies (2 atoms, 7×7×7 k-mesh, bands at 2 k-points): 17 s on 16 vCPUs (AMD EPYC).", "Our DFT code, r²SCAN single point, 2 runs (2 atoms): 2 s (6×6×6 k-mesh) and 3 s (9×9×9 k-mesh) on 4 vCPUs (Intel Xeon).", "Our DFT code, r²SCAN single point with band energies, 3 runs (2 atoms): from 4 s (7×7×7 k-mesh, bands at 4 k-points) to 7 s (6×6×6 k-mesh, bands at 45 k-points) on 4 vCPUs, summing to 17 s.", "Our DFT code, HSE06 single point with band energies (2 atoms, 7×7×7 k-mesh, bands at 2 k-points): 11 s on 16 vCPUs (AMD EPYC).", "Our DFT code, r²SCAN DFPT Γ-point phonons, permittivity and Born charges with their ground state (2 atoms, 432 k-points, 2,000-point k-mesh for the density and further k-points of its own for the field's response): 14 s on 4 vCPUs (AMD EPYC).", "pydefect, finite-size charge corrections, 13 runs: 2 to 3 s each on 4 vCPUs (AMD EPYC), summing to 29 s.", "Its runs, timed or not, include those on the perfect crystal, and the semilocal search for the defect's structures."]}}